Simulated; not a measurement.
{"formula": "YPt2ZnAl", "space_group": "I-4m2", "property": "electric field gradients and quadrupole couplings", "method": {"name": "r²SCAN", "program": "dft", "known_error": "These runs use's own PAW data, which differ from the ground state's."}, "notes": ["The gradients are for atoms at rest. Vzz is the tensor's principal value of largest size. A coupling is the size of eQVzz/h, for the isotope's tabulated quadrupole moment Q (Stone, IAEA, INDC(NDS)-0833, 2021).", "Spin–orbit coupling is left out, which can move the gradients at and beside Pt. In our tests it moved some heavy elements' by next to nothing, and Bi's in Bi₂Se₃ by over half.", "We haven't compared a gradient at Pt with measurement, so the known error doesn't cover it."], "caution": "Some of these results are doubtful; see the notes after them.", "structure": {"cell": {"a": 3.899, "c": 11.983}, "sites": [["Y", "2a", 0, 0, 0], ["Pt", "4e", 0, 0, 0.3871], ["Zn", "2c", 0, 0.5, 0.25], ["Al", "2d", 0, 0.5, 0.75]], "relaxed_in": "r²SCAN", "starting_structure": "a calculated one from the Alexandria database"}, "values": {"sites": {"Y": {"Vzz_1e21_V_per_m2": 8.88, "asymmetry": 0.0}, "Pt": {"Vzz_1e21_V_per_m2": -23.9, "asymmetry": 0.07, "Vzz_axis": "along c (towards a neighbouring Pt)"}, "Zn": {"Vzz_1e21_V_per_m2": -1.0, "asymmetry": 0.0, "isotope": "67Zn", "quadrupole_coupling_size_MHz": 2.96, "highest_NQR_line_MHz": 0.887}, "Al": {"Vzz_1e21_V_per_m2": -1.01, "asymmetry": 0.0, "isotope": "27Al", "quadrupole_coupling_size_MHz": 3.59, "highest_NQR_line_MHz": 1.08}}}, "ground_state": {"method": "r²SCAN", "program": "dft", "energy_above_hull_meV_per_atom": 39, "magnetic_order": "none"}, "notes_on_the_results": {"notes": ["By Löwdin's projections in the DFT code, Pt's d orbitals hold 9.14 electrons, and dxy + dx²−y² − (dxz + dyz)/2 − dz² is +0.06, with z along the axis of Vzz. These counts move charge from anions to cations, so they compare only between sites with like neighbours, and to about 0.03 electron. A positive imbalance makes Vzz more positive, but uneven p orbitals, which aren't counted, often outweigh it.", "The gradient at Pt is what is left of large parts that cancel.", "At Y, Zn and Al, a coarser mesh of k-points may change the gradient by up to a quarter, or by 0.04 × 10²¹ V/m² where it is small."]}, "run_times": {"this_property": ["r²SCAN single point with electric field gradients (5 atoms, 4,608 k-points): 45 s on 4 vCPUs (Intel Xeon).", "r²SCAN single point with electric field gradients on a coarser k-mesh as a check (5 atoms, 2,048 k-points): 32 s on 4 vCPUs (Intel Xeon).", "r²SCAN single point (5 atoms, 972 k-points): 15 s on 4 vCPUs (AMD EPYC).", "Together these used 6.1 vCPU-minutes."]}}